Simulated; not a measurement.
{"formula": "Ca5Pt2Sn", "space_group": "I4/mcm", "property": "optical response and colour of a metal", "method": {"name": "r²SCAN", "program": "dft", "known_error": "In our tests on 21 metals, its reflectance near 633 nm missed the measured one by 4 percentage points in the median, but by 19 to 28 in copper, TiN and AuAl₂, and in an earlier test by 38 in VN."}, "notes": ["The spectrum is that of independent particles, without local fields or spin–orbit coupling. The free electrons' damping isn't calculated, but taken as 0.1 eV. The transitions between bands are smeared by 0.1 eV, and their lifetimes, which would smooth peaks and dips, are left out.", "A reflectance is a flat surface's at normal incidence, and the colour is that of its mirror reflection in daylight. They and ε are means over polarisations. The film is free-standing and has that mean ε, and the sunlight is AM1.5G. The sphere is far smaller than the wavelength, and a value for a range is a mean over photon energy. The dip is the lowest clear local minimum from 390 to 750 nm, and its place is only rough.", "The lowest plasmon is taken as the first energy at which ε₁ rises through zero with an ε₂ under 2, or under 5 if that zero is sharp. The strongest peak of energy loss can lie far higher. Over 8 eV ε₁ often grazes zero, so the plasmon can be many eV wide, and another zero could have counted. Its energy hasn't been tested against measurement."], "structure": {"cell": {"a": 7.814, "c": 14.474}, "sites": [["Ca", "4c", 0, 0, 0], ["Ca", "16l", 0.1718, 0.6718, 0.1336], ["Pt", "8h", 0.3757, 0.8757, 0], ["Sn", "4a", 0, 0, 0.25]], "relaxed_in": "r²SCAN", "starting_structure": "a calculated one from the Alexandria database"}, "values": {"unscreened_plasma_energy_of_free_electrons_eV": 2.3, "least_unscreened_plasma_energy_over_polarisations_eV": 1.98, "polarisation_of_plasmon_and_onset": "across c", "lowest_plasmon_eV": 10.89, "interband_onset_eV": null, "reflectance_percent": {"450 nm": 49, "550 nm": 49, "633 nm": 53, "650 nm": 52}, "permittivity_at_633_nm": {"ε1": -1.5, "ε2": 17}, "dip_in_reflectance": {"wavelength_nm": 510, "reflectance_percent": 45}, "interband_ε2": {"0.5 eV": 50, "0.75 eV": 26, "1 eV": 11, "1.25 eV": 10, "1.5 eV": 17, "2 eV": 16, "3 eV": 6.8, "5 eV": 4.7}, "plasmonic_quality_−ε1/ε2_at_633_nm": 0.09, "colour_CIELAB": {"L*": 76, "a*": 4, "b*": 2, "C*": 4}, "sunlight_absorbed_by_an_opaque_piece_percent": 50, "daylight_through_a_10_nm_film_percent": 34, "width_of_hyperbolic_range_eV": 0.0, "absorption_of_a_small_sphere_in_water_um2_per_um3": {"400 to 700 nm": 24, "700 to 1350 nm": 8.2}, "mean_interband_ε2_from_800_to_2500_nm": 19}, "ground_state": {"method": "r²SCAN", "program": "dft", "energy_above_hull_meV_per_atom": 0, "magnetic_order": "none"}, "notes_on_the_results": {"notes": ["The free electrons' plasma energy is 2.30 eV (2.4 across c and 2.0 along c). The plasmon is given for light polarised across c, where the crystal conducts best. That polarisation's ε₁ first rises through zero at 1.13 eV, but with an ε₂ of 11 that is too damped to count as a plasmon. The lowest zero that is sharp, or has little loss, is the plasmon at 10.89 eV. By axis, the lowest plasmons are: none under 8 eV (a zero at 1.13 eV is too damped) across c and 3.11 eV (a zero at 0.14 eV is too damped) along c.", "Up to 8 eV, the mean ε₂ of the transitions between bands has a local peak of 18 at 1.8 eV. For light polarised across c, the ε₂ of the transitions between bands is already over 1 at 0.3 eV, the lowest energy that is looked at, so no onset is given. A clear window, in which it stays under 1 just above the plasmon, is looked for only where the plasmon lies under 5 eV.", "At 633 nm, by axis, ε is −2.7 + 18i across c and 1.0 + 15i along c. Depending on the polarisation, it reflects 55% across c and 48% along c, a contrast of 7 points.", "Between 0.5 and 5 eV, a small sphere of it in water absorbs with its most prominent peak at 1.08 eV, where its cross-section for each volume is 14 μm² per μm³ and ε is −2.7 + 5.2i for the polarisation that absorbs most. By 5 eV that cross-section has risen further, to 72. The sphere's plasmon needs ε₁ near −3.5 and a small ε₂.", "From 3.80 eV to 4.32 eV, ε₁ is negative for one polarisation and positive for another, and that is the widest of several such stretches. But to count as hyperbolic it has to be larger in size than ε₂ in both, and no such range is 0.05 eV wide. Within that stretch it comes nearest at 3.96 eV, where ε is −1.5 + 5.1i across c and 1.5 + 5.1i along c."]}, "run_times": {"this_property": ["r²SCAN single point with independent-particle optics (16 atoms, 147 k-points, 292 bands, k·p interpolation between the k-points): 2.6 min on 4 vCPUs (AMD EPYC)."]}}